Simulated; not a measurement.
{"formula": "Ag3NpSe4", "space_group": "C2/m", "property": "orbital make-up of the electronic states", "method": {"name": "r²SCAN, with Löwdin's projections of the states", "program": "our DFT code", "known_error": "In our tests on 61 crystals, our DFT code and VASP agreed within 0.05 eV on a centre and 1 point on a share nine times in ten, but another choice of orbitals often changes a share by 10 to 60% of itself, and typically moves a centre by 0.1 eV, or by 0.3 for an early metal's d and 0.7 for a metal's p."}, "notes": ["Our DFT code projects the states on free atoms' orbitals, made orthogonal by Löwdin's method, and our own script averages over energy, so counts and shares are approximate.", "A shell's centre is the mean energy of the middle 80% of its filled states, over all its element's atoms, and its marks are the means around their 10% and 90% points. Its count includes its share of the bonds, so a formally empty shell has one too.", "Energies are from the Fermi level, and states are counted down to −12 eV, or −17 for Np 6d and Se 4p. A shell may have gaps between its marks, so its centre is a mean and needn't be a level. Weight in a distant band can pull a mark far out, and the centre too.", "In reality the 5f states of Np are much changed by spin–orbit coupling and by correlation, which are left out, so their figures are only a rough guide.", "Densities of states are of both spins, and are converged to about 5%, except beside narrow peaks and in dips. Those at the Fermi level are averaged over about 0.1 eV, so beside a steep edge they take in its tail.", "The rest of the states lies in shells that aren't named, such as most elements' outer s, or in no orbital, as between the atoms. Most metals' empty p shells aren't projected on, so their neighbours' counts and shares take in part of that weight.", "The d shell of Np is wide enough to take in part of the neighbours' states, so its weight in the filled states and at the Fermi level can be too high.", "These states are calculated without spin–orbit coupling, which would split Se 4p.", "The remaining notes are on the crystal's structure and ground state.", "A partly filled 5f shell has several states in r²SCAN, and a calculation can end in one that is up to 0.1 eV per atom above the lowest, with another gap and another ranking of the magnetic orders.", "The ground state's moments on neptunium are the spins alone, without the orbital moments that spin–orbit coupling brings. The real moments on neptunium, and their order, may be quite different, or they may vanish.", "r²SCAN puts the filled 5f levels of neptunium too high and the empty ones too low, which can close a gap, and then makes its magnetic order unreliable.", "r²SCAN can give a metal moments that are too large, or that the real one lacks, and can choose the wrong order."], "caution": "The crystal's structure or ground state is in some doubt; see the notes after the results.", "structure": {"cell": {"a": 11.101, "b": 7.935, "c": 4.197, "beta": 94.63}, "sites": [["Ag", "2a", 0, 0, 0], ["Ag", "4f", 0.25, 0.25, 0.5], ["Np", "2b", 0, 0.5, 0], ["Se", "4h", 0, 0.2532, 0.5], ["Se", "4i", 0.2471, 0, 0.9233]], "relaxed_in": "r²SCAN", "starting_structure": "a calculated one from the Alexandria database"}, "values": {"filled_shells": {"Ag 4d": {"electrons_per_atom": 9.8, "centre_eV": -3.92, "lower_mark_eV": -4.9, "upper_mark_eV": -2.4}, "Np 6d": {"electrons_per_atom": 2.3, "centre_eV": null, "lower_mark_eV": null, "upper_mark_eV": -1.4}, "Np 5f": {"electrons_per_atom": 4.0, "centre_eV": -1.38, "lower_mark_eV": -2.4, "upper_mark_eV": -0.9}, "Se 4p": {"electrons_per_atom": 4.6, "centre_eV": -2.99, "lower_mark_eV": -5.1, "upper_mark_eV": -0.9}}, "states_at_the_fermi_level_per_eV_per_atom": 0.33, "mean_states_per_eV_per_atom_in_ranges_from_the_fermi_level": {"−1.5 to 0 eV": 0.74, "−0.3 to 0 eV": 0.32, "0 to 0.3 eV": 0.36, "0 to 1.5 eV": 0.54}, "shares_at_the_fermi_level_percent": {"Se 4p": 63, "Ag 4d": 20, "Np 5f": 11, "Np 6d": 2, "the rest": 4}, "states_at_the_fermi_level_per_eV_per_atom_of_its_element": {"Ag 4d": 0.17, "Np 6d": 0.058, "Np 5f": 0.3, "Se 4p": 0.42}}, "ground_state": {"method": "r²SCAN", "program": "our DFT code", "energy_above_hull_meV_per_atom": 41, "magnetic_order": "ferromagnetic", "kind_of_order_is_decided_in_this_method": false}, "notes_on_the_results": {"notes": ["Part of Np 6d lies far down, among the s bands, which pull its lower mark down to −13.1 eV, and can pull its centre too, which comes out at −4.68 eV, so neither is given as a value.", "Within 1.5 eV of the Fermi level the density of states, per eV and atom and averaged over about 0.1 eV, is highest (1.40) at −1.05 eV. It stays above half of that from −2.03 to −0.83 eV, which reaches beyond those 1.5 eV. Within 1.5 eV of the Fermi level it is lowest (0.23) at −0.45 eV.", "The remaining notes are on the crystal's structure and ground state.", "The magnetic order is undecided, since the lowest states are too close to rank with confidence."]}, "run_times": {"this_property": ["Our DFT code, r²SCAN single point with density of states, with its SCF unconverged (16 atoms, 150 k-points, 900-point k-mesh for the density of states, spin-polarised): 8.9 min on 16 vCPUs (Intel Xeon).", "Our DFT code, r²SCAN single point with density of states (16 atoms, 150 k-points, 900-point k-mesh for the density of states, spin-polarised): 55 min on 32 vCPUs (Intel Xeon).", "Together these used 32 vCPU-hours."]}}